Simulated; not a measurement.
{"formula": "Pb3(AsO4)2", "space_group": "P2_1/c", "property": "elastic stiffness", "method": {"name": "r²SCAN, from the stresses under strains of about 1% with the atoms relaxed, at 0 K", "program": "dft", "known_error": "In our tests of r²SCAN on semiconductors and insulators without moments, the bulk modulus was typically 6% from the measured one (167 crystals), and the shear modulus 4%, mostly too high (57)."}, "notes": ["The constants are the independent ones, in Voigt's notation, with x along a and y in the plane of a and b.", "The first three moduli are a polycrystal's, as Hill's means of Reuss's and Voigt's bounds, and they give the sound speeds and the Debye temperature. The hydrostatic bulk modulus is a single crystal's, in the limit of zero pressure. The minimum conductivity is Cahill's estimate of what vibrations alone would carry in the same solid fully disordered, at high temperature, and isn't the crystal's.", "An elastically stable crystal can still have unstable vibrations.", "The values leave out spin–orbit coupling.", "The remaining notes are on the crystal's structure and ground state.", "The gap in r²SCAN is typically 20 to 30% too narrow, by our tests.", "With spin–orbit coupling a gap in r²SCAN is usually too narrow, so it needn't be nearer the real one than the gap without."], "values": {"bulk_modulus_GPa": 48.2, "shear_modulus_GPa": 25.1, "young_modulus_GPa": 64.2, "poisson_ratio": 0.28, "elastically_stable": true, "elastic_constants_GPa": {"C11": 108, "C12": 34.6, "C13": 30.0, "C22": 53.3, "C23": 32.0, "C33": 100, "C44": 29.1, "C55": 21.6, "C66": 28.7, "C15": 11.9, "C25": -2.3, "C35": -3.9, "C46": -1.0}, "density_g_per_cm3": 7.46, "hydrostatic_bulk_modulus_GPa": 45.8, "bulk_modulus_bounds_GPa": [45.8, 50.6], "shear_modulus_bounds_GPa": [23.3, 26.9], "universal_anisotropy_index": 0.87, "bulk_over_shear_modulus": 1.92, "young_moduli_along_x_y_z_GPa": [76.0, 35.8, 79.3], "linear_compressibilities_along_x_y_z_per_TPa": [3.55, 13.7, 4.53], "longitudinal_sound_speed_km_per_s": 3.31, "transverse_sound_speed_km_per_s": 1.83, "mean_sound_speed_km_per_s": 2.04, "debye_temperature_K": 245, "minimum_lattice_thermal_conductivity_W_per_m_K": 0.63}, "measured": ["Measured: density 7.8 g/cm³."], "structure": {"cell": {"a": 7.511, "b": 6.221, "c": 9.434, "beta": 114.78}, "sites": [["Pb", "2a", 0, 0, 0], ["Pb", "4e", 0.3776, 0.0882, 0.7873], ["As", "4e", 0.2028, 0.5181, 0.9026], ["O", "4e", 0.0359, 0.0354, 0.7203], ["O", "4e", 0.255, 0.201, 0.5233], ["O", "4e", 0.2799, 0.7378, 0.0162], ["O", "4e", 0.3195, 0.0306, 0.2844]], "relaxed_in": "r²SCAN", "starting_structure": "a measured one from the Crystallography Open Database"}, "ground_state": {"method": "r²SCAN", "program": "dft", "energy_above_hull_meV_per_atom": 0, "magnetic_order": "none"}, "run_times": {"this_property": ["r²SCAN relaxation in a fixed cell for the elastic constants, 9 runs (26 atoms, 48 k-points): from 12 s (1 step) to 49 s (6 steps) on 16 vCPUs (AMD EPYC), summing to 4.0 min."]}}